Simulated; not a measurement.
{"formula": "Cu2ZnSnSe4", "space_group": "I-42m", "property": "point defect", "of": {"defect": "interstitial H"}, "method": {"name": "HSE06 supercell at one k-point, with the atoms held where r²SCAN left them after a search in PBEsol, and corrected for its size", "program": "VASP 6.6.1, with our DFT code for the band gap and the permittivities, and pydefect 0.10.1 for the correction", "known_error": "Hydrogen's levels were 0.09 eV from measured ones on average in eight semiconductors; those tests had no host whose gap r²SCAN closes."}, "notes": ["Charges from +1 to −1 were calculated, in a supercell of 48 atoms whose images lie 10.7 Å apart. There, at one mean-value k-point, away from Γ, VASP relaxed eleven defect structures with PBEsol, and then, with r²SCAN, the best at each charge that the defect held. A relaxation stops, often at its first step in the second functional, once it is predicted to gain under 4 meV more in the first or 8 meV in the second, and that gain is counted. One that runs out of steps may have up to 50 meV left. The size correction (after Kumagai and Oba) uses a static permittivity of 10.5 to 11.1 by axis, from our DFT code's perturbation theory with r²SCAN. That functional gives this crystal next to no gap, so the permittivity is a rough one, from a coarse k-mesh that avoids the points of high symmetry, and with the response to a field in HSE06.", "A shallow level's depth isn't the hybrid's own, since the model takes its mass and permittivity from the study in r²SCAN.", "The values leave out spin–orbit coupling.", "The remaining notes are on the crystal's structure and ground state.", "r²SCAN puts Cu's and Ag's filled d levels too high, so such a compound's gap is typically 0.6 to 1.1 eV too narrow, and can close."], "caution": "Some of these results are doubtful; see the notes after them.", "structure": {"cell": {"a": 5.69, "c": 11.417}, "sites": [["Cu", "4d", 0, 0.5, 0.25], ["Zn", "2a", 0, 0, 0], ["Sn", "2b", 0, 0, 0.5], ["Se", "8i", 0.2411, 0.2411, 0.1342]], "relaxed_in": "r²SCAN", "starting_structure": "a calculated one from the Materials Project"}, "values": {"host_band_gap_eV": 0.61, "stable_charges": [1, 0], "transition_levels": [{"charges": "+1/0", "above_valence_band_eV": 0.6, "below_conduction_band_eV": 0.01, "kind": "shallow donor"}]}, "ground_state": {"method": "r²SCAN", "program": "our DFT code", "energy_above_hull_meV_per_atom": 9, "magnetic_order": "none"}, "notes_on_the_results": {"notes": ["VASP then ran HSE06 on three of the defect's structures and on the perfect cell, with the atoms held. Those are the states that were stable in r²SCAN or might become so, and the hybrid hasn't tested any other charge. The valence-band top is the perfect cell's highest level, moved by r²SCAN's step from its k-point to the true top, and the gap of 0.6 eV is HSE06's by our DFT code.", "As the Fermi level rises through the gap, the defect's charge goes from +1 to 0. (+1/0) is shallow: no deeper state of its electron was found, and a hydrogen-like model with a calculated band mass of 0.091 free-electron masses binds it by roughly 0.01 eV. No negative state was found to be stable in the gap (though the crossing (+1/−1) lies only 0.25 eV inside the conduction band).", "Counting from the valence-band top, the study from r²SCAN's energies, in the same gap, has (+1/0) shallow, about 0.01 eV from the conduction-band bottom by a hydrogen-like model.", "At a charge of +1, it has 1 Se at 1.56 Å and 1 Cu at 1.81 Å.", "At a charge of +1, HSE06 leaves a force of 0.7 eV/Å, net of any in the perfect cell, on an atom, so that state might gain up to some tenths of an eV by relaxing.", "Only its likeliest places were calculated, so a lower one may have been missed. With so narrow a gap in r²SCAN the bands are far from parabolic, so the band mass is rough, and so is a shallow level's depth. Only the nearest neighbours are listed, so longer bonds may be left out.", "In r²SCAN the crystal's bands meet or nearly do, so its step to the valence-band top is rough.", "Another form of this crystal is 4 meV per atom lower, so this one may be unstable to a distortion that this supercell can't hold."]}, "run_times": {"this_property": ["Our DFT code, r²SCAN single point (8 atoms, 75 k-points): 9 s on 4 vCPUs (AMD EPYC).", "Our DFT code, HSE06 single point with band energies, 2 runs (8 atoms, 75 k-points): 49 s (bands at 2 k-points) and 58 s (bands at 3 k-points) on 16 vCPUs (AMD EPYC).", "Our DFT code, HSE06 single point (8 atoms, 75 k-points): 31 s on 16 vCPUs (AMD EPYC).", "Our DFT code, r²SCAN single point with band energies (8 atoms, 5×5×5 k-mesh, bands at 4 k-points): 9 s on 4 vCPUs (AMD EPYC).", "Our DFT code, r²SCAN DFPT permittivity and Born charges with their ground state, stopped by an error (8 atoms, 75 k-points): 20 s on 16 vCPUs (AMD EPYC).", "Our DFT code, HSE06 DFPT permittivity and Born charges with their ground state (8 atoms, 75 k-points): 19 min on 32 vCPUs (AMD EPYC).", "Our DFT code, r²SCAN DFPT Γ-point phonons with their ground state (8 atoms, 75 k-points): 11 min on 16 vCPUs (AMD EPYC).", "pydefect, finite-size charge corrections, 17 runs: 2 to 3 s each on 4 vCPUs, summing to 35 s.", "Its runs, timed or not, include those on the perfect crystal, and the semilocal search for the defect's structures."]}}